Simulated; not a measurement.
{"material": "amorphous SiO₂/largely crystalline HfO₂ with an oxide layer of 75% Ba and 25% W", "family": "dipole layers between amorphous silica and largely crystalline hafnia", "design": {"dopant": "W", "codopant": "Ba", "share": 75}, "added_cations_1e14_per_cm2": {"Ba": 5.44, "W": 1.81}, "method": "Learned potentials made this structure. NEP89 quenched the two films, and PET-MAD relaxed them, and then, with every mass set to 25 u, melted the middle of the stack at 5000 K, held it at 3200 K for 4.5 ps, cooled it to 1400 K in 9 ps and then to 100 K, and relaxed it. r²SCAN at 500 eV (PAW, Γ point, dipole correction) then relaxed it for up to 12 steps, towards 0.12 eV/Å. Atoms tagged 0 stayed where the potentials put them, and those tagged 2 moved as one body. The undoped stacks' and crystalline oxides' values were calculated beforehand in the DFT code, with the same PAW files. A threshold shift is the vacuum step of a blank, which is the same stack with a layer of HfO₂, less this stack's.", "check_against_measurements": "This method missed its check: for six elements, differences between mean shifts were 0.32 V off, where 0.25 was allowed and predicting no change gives 0.44. That supports a large change's direction, and not its size. The other quantities are unchecked. No measured shift was compared for Ba. No measured shift was compared for W.", "limits": "There is no silicon channel, gate metal or fixed charge, and the layer was put at the interface by hand. The potentials have no explicit long-range electrostatics. PET-MAD's energies favour large dipoles more than r²SCAN's do, so it probably exaggerates differences between layers. The slab's free faces can set its gap. The melt's height is fixed by an assumed volume for each oxide, which the added thickness mostly repeats.", "note": "This is one small glass. Its step scatters from glass to glass by 0.6 to 1.2 V, depending on the layer, so only the mean of many is a prediction. A state's shares are as the DFT code divides it among the atoms, and another division would give other shares.", "zero_of_the_shifts": "The blank only adds HfO₂ to HfO₂, which should shift nothing, yet its vacuum step lies 0.26 ± 0.05 V from that of the stack with no layer, for an unknown cause. So the zero of these shifts is unsure by about that much, and those from the blank were mostly more negative than the measured ones.", "threshold_shift_of_all_cells_V": {"mean": -1.109, "standard_error": 0.077, "cells": 126, "mean_from_the_stack_with_no_layer": -0.844}, "r2SCAN": {"vacuum_step_hafnia_less_silica_eV": -1.565, "slab_gap_eV": 3.643, "highest_filled_state_shares": {"O": 0.95, "Si": 0.04, "Hf": 0.0, "Ba": 0.02, "W": 0.0}, "lowest_empty_state_shares": {"O": 0.4, "Si": 0.0, "Hf": 0.05, "Ba": 0.02, "W": 0.53}, "threshold_shift_V": -0.26, "largest_force_left_eV_per_angstrom": 0.109, "dopants": {"Ba": {"effective_coordination_number": 4.66, "oxygen_bond_angstrom": 2.632, "share_of_its_oxygens_on_Si": 0.61, "share_of_its_oxygens_on_Hf": 0.3}, "W": {"effective_coordination_number": 4.44, "oxygen_bond_angstrom": 1.832, "share_of_its_oxygens_on_Si": 0.2, "share_of_its_oxygens_on_Hf": 0.5}}, "Si_O_Si_bridges": 44, "oxygens_on_one_Si": 9, "O_O_bonds": 0}, "structure_from_the_learned_potentials": {"cell_angstrom": [10.5, 10.5, 30.0], "elements": "O Si O O O O O O Si Si O O O Si O O O Si O O Si O O O Si Si O Si Si Si Si O O O O O O Si Si O Si O Si O O O O O Si Si O O O Si O O O Si O O Si O Si O O Si Si O O O O O Hf O O O Hf O O O O O O O O O Hf O Hf O O O O O O O Hf O O O O O Hf O Hf O O O Hf O Hf Hf Hf O O O Hf O Hf Hf O O O Hf Hf O Hf O Hf O O Hf O O O Hf O Hf Hf Hf O Hf O O Ba Ba Ba O Ba O W O Ba O W O O O O O O Ba O O", "tags": "11000011000111110101000110110001100010001001010111000100100101010110100021211122221122221212212211122111121222221212111121122122212211111212211111111111111111111111", "positions_angstrom": [[0.662, 5.132, 15.364], [0.709, 1.201, 9.364], [7.84, 9.416, 5.713], [8.157, 5.403, 7.502], [1.144, 0.239, 5.959], [3.814, 4.537, 5.7], [7.779, 9.573, 10.008], [6.177, 1.091, 9.916], [5.002, 1.686, 6.235], [2.759, 5.348, 6.663], [5.724, 2.92, 5.489], [2.934, 1.89, 16.192], [5.243, 9.062, 10.232], [2.577, 1.933, 14.61], [0.358, 4.287, 12.122], [6.902, 8.01, 11.849], [7.448, 3.324, 9.01], [0.897, 4.36, 13.795], [1.737, 1.59, 8.081], [2.254, 3.423, 13.986], [8.158, 5.497, 5.874], [0.932, 2.723, 5.761], [3.029, 6.828, 6.081], [9.369, 4.635, 10.012], [9.942, 3.453, 11.051], [9.995, 9.21, 8.765], [10.257, 8.389, 10.13], [10.154, 1.716, 14.755], [6.322, 9.556, 6.279], [4.019, 7.942, 6.697], [8.679, 4.283, 8.552], [5.538, 6.219, 9.969], [0.466, 2.61, 10.101], [1.177, 5.092, 6.561], [6.14, 9.698, 7.897], [0.122, 8.522, 5.716], [9.018, 1.009, 13.869], [4.744, 5.787, 8.559], [5.435, 4.437, 5.944], [9.903, 0.354, 8.814], [5.49, 7.59, 10.972], [5.652, 0.36, 5.618], [0.051, 3.935, 6.339], [6.9, 2.672, 13.377], [9.838, 3.474, 7.734], [4.976, 3.498, 9.951], [8.956, 8.503, 7.752], [10.173, 3.275, 14.245], [0.318, 9.354, 11.363], [5.979, 2.558, 9.166], [4.578, 7.365, 8.133], [5.369, 8.294, 5.865], [9.338, 4.465, 5.385], [7.831, 9.386, 11.645], [8.583, 6.984, 5.474], [2.973, 9.179, 6.606], [1.053, 0.18, 10.649], [1.333, 9.26, 6.563], [5.412, 1.902, 7.78], [8.855, 2.408, 11.633], [9.041, 8.372, 6.13], [7.182, 0.215, 12.325], [1.845, 1.586, 6.462], [1.431, 8.574, 12.145], [5.596, 4.886, 7.506], [7.941, 1.636, 12.815], [6.304, 10.047, 9.458], [3.397, 1.702, 6.052], [9.379, 9.45, 12.144], [3.217, 5.222, 8.245], [0.969, 8.95, 8.12], [6.674, 5.241, 5.245], [6.485, 7.786, 24.329], [3.758, 1.378, 13.702], [10.442, 6.048, 24.702], [3.632, 9.738, 16.292], [10.203, 0.586, 20.561], [9.191, 2.427, 21.123], [2.383, 9.544, 24.749], [5.188, 9.535, 24.698], [2.702, 4.288, 22.925], [10.482, 4.299, 22.739], [4.033, 9.785, 21.141], [6.441, 1.421, 18.853], [2.384, 6.038, 24.743], [7.958, 0.789, 22.938], [6.484, 0.787, 24.325], [7.63, 9.54, 24.755], [0.246, 4.13, 20.614], [10.489, 0.79, 22.742], [10.324, 7.964, 19.408], [10.434, 2.551, 24.693], [2.708, 0.789, 22.934], [6.853, 4.28, 18.782], [5.239, 7.78, 22.74], [7.96, 7.793, 22.944], [7.373, 10.094, 18.376], [3.952, 0.706, 18.979], [6.255, 10.236, 16.79], [5.231, 4.285, 22.733], [2.378, 2.543, 24.744], [1.7, 5.826, 13.45], [5.439, 0.998, 20.581], [8.964, 9.473, 21.106], [4.464, 0.8, 17.023], [10.49, 7.805, 22.749], [4.403, 4.422, 19.111], [7.954, 4.295, 22.932], [3.822, 6.038, 23.216], [7.625, 2.54, 24.744], [9.072, 6.043, 23.228], [1.234, 4.292, 24.322], [3.08, 6.088, 18.695], [5.237, 0.782, 22.738], [1.281, 9.717, 21.177], [5.187, 6.031, 24.694], [4.89, 7.936, 20.447], [6.661, 6.563, 20.581], [1.081, 7.713, 20.791], [8.448, 7.668, 20.209], [5.183, 2.538, 24.691], [1.219, 2.36, 20.83], [7.928, 8.19, 18.345], [1.24, 7.793, 24.332], [1.235, 0.792, 24.327], [2.819, 7.844, 19.799], [3.824, 9.539, 23.221], [7.63, 6.036, 24.753], [9.068, 2.544, 23.219], [4.846, 7.133, 18.598], [10.44, 9.551, 24.713], [3.818, 2.539, 23.214], [3.914, 2.216, 21.109], [0.793, 8.117, 15.003], [6.54, 2.807, 20.943], [7.979, 2.671, 19.502], [5.475, 2.759, 16.678], [6.48, 4.288, 24.321], [2.528, 0.758, 20.476], [9.076, 9.544, 23.233], [2.709, 7.791, 22.937], [5.703, 4.745, 20.654], [1.542, 5.56, 20.04], [9.451, 6.061, 21.096], [1.834, 6.402, 10.94], [3.508, 9.407, 13.243], [4.816, 3.505, 12.502], [6.313, 9.521, 20.034], [5.486, 7.802, 16.22], [8.878, 0.832, 19.0], [1.79, 6.722, 15.252], [1.083, 0.568, 19.108], [1.022, 10.016, 16.884], [9.598, 3.855, 19.017], [5.472, 4.372, 17.365], [1.921, 6.743, 17.128], [4.152, 6.046, 21.115], [1.154, 1.054, 14.439], [3.95, 5.198, 16.844], [6.6, 5.312, 16.351], [3.444, 7.216, 14.808], [9.092, 4.235, 16.492], [9.84, 1.649, 16.31], [4.26, 7.271, 11.917]]}, "structure_after_r2SCAN": {"cell_angstrom": [10.5, 10.5, 30.0], "elements": "O Si O O O O O O Si Si O O O Si O O O Si O O Si O O O Si Si O Si Si Si Si O O O O O O Si Si O Si O Si O O O O O Si Si O O O Si O O O Si O O Si O Si O O Si Si O O O O O Hf O O O Hf O O O O O O O O O Hf O Hf O O O O O O O Hf O O O O O Hf O Hf O O O Hf O Hf Hf Hf O O O Hf O Hf Hf O O O Hf Hf O Hf O Hf O O Hf O O O Hf O Hf Hf Hf O Hf O O Ba Ba Ba O Ba O W O Ba O W O O O O O O Ba O O", "tags": "11000011000111110101000110110001100010001001010111000100100101010110100021211122221122221212212211122111121222221212111121122122212211111212211111111111111111111111", "positions_angstrom": [[0.631, 5.201, 15.36], [0.711, 1.204, 9.36], [7.84, 9.416, 5.713], [8.157, 5.403, 7.502], [1.144, 0.239, 5.959], [3.814, 4.537, 5.7], [7.808, 9.566, 9.991], [6.2, 1.08, 9.906], [5.002, 1.686, 6.235], [2.759, 5.348, 6.663], [5.724, 2.92, 5.489], [2.864, 1.956, 16.223], [5.273, 9.051, 10.236], [2.526, 1.996, 14.638], [0.362, 4.303, 12.115], [6.956, 7.985, 11.822], [7.448, 3.324, 9.01], [0.868, 4.415, 13.792], [1.737, 1.59, 8.081], [2.222, 3.484, 14.008], [8.158, 5.497, 5.874], [0.932, 2.723, 5.761], [3.029, 6.828, 6.081], [9.368, 4.643, 10.006], [9.948, 3.464, 11.044], [9.995, 9.21, 8.765], [10.271, 8.391, 10.129], [10.099, 1.794, 14.748], [6.322, 9.556, 6.279], [4.019, 7.942, 6.697], [8.679, 4.283, 8.552], [5.514, 6.213, 9.981], [0.469, 2.611, 10.099], [1.177, 5.092, 6.561], [6.14, 9.698, 7.897], [0.122, 8.522, 5.716], [8.994, 1.049, 13.857], [4.744, 5.787, 8.559], [5.435, 4.437, 5.944], [9.903, 0.354, 8.814], [5.516, 7.587, 10.987], [5.652, 0.36, 5.618], [0.051, 3.935, 6.339], [6.856, 2.655, 13.323], [9.838, 3.474, 7.734], [4.973, 3.472, 9.957], [8.956, 8.503, 7.752], [10.118, 3.351, 14.242], [0.341, 9.36, 11.352], [5.986, 2.546, 9.167], [4.578, 7.365, 8.133], [5.369, 8.294, 5.865], [9.338, 4.465, 5.385], [7.865, 9.375, 11.626], [8.583, 6.984, 5.474], [2.973, 9.179, 6.606], [1.074, 0.182, 10.636], [1.333, 9.26, 6.563], [5.412, 1.902, 7.78], [8.857, 2.421, 11.62], [9.041, 8.372, 6.13], [7.205, 0.2, 12.298], [1.845, 1.586, 6.462], [1.46, 8.583, 12.127], [5.596, 4.886, 7.506], [7.924, 1.642, 12.776], [6.325, 10.036, 9.455], [3.397, 1.702, 6.052], [9.408, 9.454, 12.14], [3.217, 5.222, 8.245], [0.969, 8.95, 8.12], [6.674, 5.241, 5.245], [6.411, 7.857, 24.338], [3.716, 1.42, 13.751], [10.367, 6.118, 24.711], [3.564, 9.8, 16.291], [10.136, 0.669, 20.564], [9.111, 2.51, 21.137], [2.309, 9.614, 24.758], [5.114, 9.606, 24.707], [2.628, 4.359, 22.934], [10.408, 4.37, 22.748], [3.952, 9.852, 21.152], [6.375, 1.485, 18.876], [2.31, 6.109, 24.752], [7.884, 0.86, 22.947], [6.41, 0.858, 24.334], [7.556, 9.611, 24.764], [0.167, 4.201, 20.62], [10.414, 0.861, 22.751], [10.258, 7.999, 19.42], [10.36, 2.622, 24.702], [2.634, 0.859, 22.943], [6.775, 4.339, 18.808], [5.164, 7.851, 22.749], [7.886, 7.864, 22.953], [7.306, 10.167, 18.399], [3.892, 0.768, 18.984], [6.194, 10.301, 16.815], [5.157, 4.356, 22.741], [2.304, 2.614, 24.753], [1.66, 5.89, 13.442], [5.366, 1.061, 20.6], [8.895, 9.541, 21.112], [4.397, 0.855, 17.028], [10.416, 7.875, 22.758], [4.341, 4.492, 19.118], [7.88, 4.365, 22.941], [3.748, 6.108, 23.224], [7.551, 2.611, 24.753], [8.998, 6.114, 23.237], [1.16, 4.363, 24.331], [3.009, 6.144, 18.71], [5.163, 0.853, 22.746], [1.201, 9.786, 21.187], [5.113, 6.102, 24.703], [4.816, 8.005, 20.451], [6.588, 6.629, 20.596], [1.016, 7.798, 20.812], [8.38, 7.732, 20.222], [5.109, 2.609, 24.7], [1.125, 2.415, 20.814], [7.844, 8.26, 18.365], [1.166, 7.864, 24.341], [1.16, 0.863, 24.336], [2.751, 7.901, 19.817], [3.749, 9.61, 23.23], [7.556, 6.107, 24.762], [8.994, 2.614, 23.228], [4.776, 7.198, 18.605], [10.366, 9.622, 24.722], [3.744, 2.61, 23.223], [3.84, 2.28, 21.117], [0.839, 8.207, 14.971], [6.468, 2.871, 20.97], [7.904, 2.738, 19.52], [5.417, 2.808, 16.683], [6.406, 4.358, 24.329], [2.459, 0.82, 20.459], [9.002, 9.614, 23.242], [2.634, 7.862, 22.946], [5.631, 4.809, 20.669], [1.474, 5.604, 20.034], [9.375, 6.113, 21.108], [1.884, 6.418, 10.953], [3.486, 9.441, 13.291], [4.775, 3.516, 12.495], [6.232, 9.586, 20.049], [5.476, 7.855, 16.253], [8.81, 0.905, 19.014], [1.779, 6.775, 15.249], [1.009, 0.605, 19.109], [0.934, 10.089, 16.872], [9.523, 3.92, 19.028], [5.407, 4.424, 17.381], [1.872, 6.798, 17.128], [4.082, 6.11, 21.123], [1.1, 1.138, 14.448], [3.886, 5.238, 16.857], [6.548, 5.362, 16.379], [3.449, 7.198, 14.814], [9.074, 4.323, 16.513], [9.771, 1.732, 16.301], [4.299, 7.296, 11.956]]}, "run_times": ["melt and quench of 2 cells with the learned potential PET-MAD, 64 runs (164 atoms): 1,806 to 5,911 s each on 4 vCPUs (AMD EPYC, Intel Xeon).", "r²SCAN relaxation, 127 runs (164 atoms): 127 to 850 s each on 16 vCPUs (AMD EPYC, Intel Xeon).", "HSE06 single point, 4 runs (164 atoms): 457 to 719 s each on 16 vCPUs (AMD EPYC)."]}